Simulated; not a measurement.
{"formula": "Ag2CdSiSe4", "space_group": "I-42m", "property": "point defect", "of": {"defect": "Se on Si's site"}, "method": {"name": "r²SCAN+rVV10 supercell at one k-point, searched from several starting structures in PBEsol, corrected for its size, and set against HSE06's band edges", "program": "VASP 6.6.1, with our DFT code for the band edges and the permittivity, and pydefect 0.10.1 for the correction", "known_error": "This sort of defect wasn't checked systematically, but donors' levels deeper than 0.1 eV were 0.4 eV from measured ones on average, and anion vacancies' 0.6 eV; formation energies were 0.5 eV off for Schottky and Frenkel pairs, nearly all in halides, and a like calculation of neutral oxygen vacancies was 0.8 eV off."}, "notes": ["Charges from +2 to −2 were calculated, in a supercell of 48 atoms whose images lie 11.0 Å apart. There, at one mean-value k-point, away from Γ, VASP relaxed 18 defect structures with PBEsol, and then, with r²SCAN+rVV10, the best at each charge that the defect held. A relaxation stops, often at its first step in the second functional, once it is predicted to gain under 4 meV more in the first or 8 meV in the second, and that gain is counted. One that runs out of steps may have up to 50 meV left. The size correction (after Kumagai and Oba) uses a static permittivity of 9.1 to 10.7 by axis.", "The remaining notes are on the crystal's structure and ground state.", "Another structure of this formula, one from our own calculations in space group I-4, lies 12 meV per atom below the crystal.", "r²SCAN+rVV10 puts Cu's and Ag's filled d levels too high, so such a compound's gap is typically 0.6 to 1.1 eV too narrow, and can close."], "caution": "Some of these results are doubtful; see the notes after them.", "values": {"host_band_gap_eV": 1.4, "stable_charges": [0, -1, -2], "further_charges_may_be_stable": true, "transition_levels": [{"charges": "0/-1", "above_valence_band_eV": 1.22, "below_conduction_band_eV": 0.18}, {"charges": "-1/-2", "above_valence_band_eV": 1.33, "below_conduction_band_eV": 0.07}], "formation_energy_with_fermi_level_at_valence_band_top_eV": {"0": 1.48, "-1": 2.7, "-2": 4.03}, "formation_energy_with_fermi_level_in_mid_gap_eV": 1.48, "growth_for_these_energies": {"favours_the_defect": "most", "chemical_potentials_from_elements_at_0_K_eV": {"Se": -0.01, "Si": -1.49}, "in_equilibrium_with": ["the phases into which the crystal would decompose, in its place", "solid SiSe₂ (structure by analogy)", "solid Ag₈SiSe₆ from Alexandria", "solid AgSe₂ (structure by analogy)"]}, "opposite_growth": {"chemical_potentials_from_elements_at_0_K_eV": {"Se": -0.48, "Si": -0.54}, "in_equilibrium_with": ["the phases into which the crystal would decompose, in its place", "elemental Ag", "solid SiSe₂ (structure by analogy)", "solid Ag₈SiSe₆ from Alexandria"], "adds_to_formation_energy_eV": 1.41}, "unpaired_electrons": {"0": 0, "-1": 1, "-2": 0}}, "structure": {"cell": {"a": 5.805, "c": 12.01}, "sites": [["Ag", "4d", 0, 0.5, 0.25], ["Cd", "2a", 0, 0, 0], ["Si", "2b", 0, 0, 0.5], ["Se", "8i", 0.2217, 0.2217, 0.3846]], "relaxed_in": "r²SCAN+rVV10", "starting_structure": "a calculated one, made by putting other elements into a structure from the Materials Project or the Crystallography Open Database and relaxing it with the learned potential PET-OMat"}, "ground_state": {"method": "r²SCAN+rVV10", "program": "our DFT code", "energy_above_hull_meV_per_atom": 30, "magnetic_order": "none"}, "notes_on_the_results": {"notes": ["Aligned by the mean electrostatic potential, HSE06's valence-band top lies 0.38 eV below r²SCAN+rVV10's, and its conduction-band bottom 0.26 eV above r²SCAN+rVV10's, whose gap is 0.76 eV with the supercell's settings. Unless it is said below, a deep level stays put while those edges move, so its depth changes by that edge's shift.", "At a charge of +1, with one unpaired electron and 54% of the atoms' spin on four Se and one Ag, it has 4 Se at 2.47 to 2.62 Å, where Si had 4 Se at 2.29 Å. At a charge of 0, it has 4 Se at 2.54 Å, where Si had 4 Se at 2.29 Å. At a charge of −1, with one unpaired electron and 66% of the atoms' spin on two Se, it has 4 Se at 2.50 to 2.98 Å, where Si had 4 Se at 2.29 Å, and lies 0.7 Å off the site. At a charge of −2, it has 3 Se at 2.52 to 2.61 Å, where Si had 4 Se at 2.29 Å (of which 1 Se is now 3.19 Å away), and lies 1.2 Å off the site.", "These energies put the crystal 30 meV per atom above its competing phases of other formulas, which is within the functional's error, so it is taken as level with them, which narrows the chemical potentials' range or fixes them.", "At a charge of +1 the defect can capture an electron from the conduction-band bottom, which frees 1.13 eV. Its luminescence isn't settled, since its level (+1/0) turns on whether one of its orbitals moves with a band edge, which is in doubt, so these numbers are only for information. The atoms then move, by 7.7 amu^½ Å in mass-weighted distance, and give 0.08 eV to phonons, so the emission peaks at 1.05 eV. Of that relaxation, 0.06 eV is the correction for the cell's size, mostly for the ions' polarisation beyond it. The motion and its forces are only those within the cell. They relax too little within the cell for the phonons' energy to be told from noise, but by a classical estimate the band is 0.16 eV wide at half its height at 300 K. As it came, that energy is 29 meV, for a Huang–Rhys factor of 2.9, which is only for information. The two states' parabolas cross 3.3 eV up, which is the classical barrier to capture without light. Any error in HSE06's gap passes into these energies.", "That near the conduction-band bottom, and at so high a charge, (−1/−2) may not lie in the gap at all, given the error of the correction for the cell's size.", "The energy at a charge of +1 turns on whether one of its orbitals shifts with a band edge from r²SCAN to HSE06, so neither that nor its levels are settled. Whether a charge more positive than 0 is stable isn't known, since that turns on an energy that this method can't give.", "These numbers aren't settled, and are only for information. With the Fermi level at the valence-band top, the formation energy came out at 2.13 eV at a charge of +2 and 1.22 eV at +1. Counted from the valence-band top, the runs put the level (+1/0) at 0.27 eV.", "The level (0/−1) lies inside r²SCAN's own conduction band, and would leave the gap if it moved with that edge to HSE06's. The level (−1/−2) lies inside r²SCAN's own conduction band, and would leave the gap if it moved with that edge to HSE06's. The charge −1 is stable by only 0.06 eV, which is within this method's error, so it may not be stable at all. Only the nearest neighbours are listed, so longer bonds may be left out."]}, "run_times": {"this_property": ["Our DFT code, r²SCAN single point, 2 runs (8 atoms): 8 s (200 k-points) and 9 s (75 k-points) on 4 vCPUs.", "Our DFT code, r²SCAN single point with band energies, 3 runs (8 atoms): from 7 s (5×5×5 k-mesh, bands at 4 k-points) to 16 s (147 k-points, bands at 71 k-points) on 4 vCPUs, summing to 34 s.", "Our DFT code, HSE06 single point with band energies (8 atoms, 75 k-points, bands at 2 k-points): 79 s on 16 vCPUs (Intel Xeon).", "Our DFT code, r²SCAN DFPT Γ-point phonons, permittivity and Born charges with their ground state (8 atoms, 147 k-points, 8×8×8 k-mesh for the density and further k-points of its own for the field's response): 8.8 min on 4 vCPUs (Intel Xeon Platinum 8259CL).", "pydefect, finite-size charge corrections, 18 runs: 2 to 5 s each on 4 vCPUs, summing to 49 s.", "Its runs, timed or not, include those on the perfect crystal, and any on an element, but not those behind its hull of competing phases."]}}